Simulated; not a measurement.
{"subject": "Diffusion of one Mo adatom on hydroxylated monoclinic HfO₂(-111), with 2.3 terminal OH and 2.3 bridging OH per nm²", "series": ["Adatoms on hydroxylated monoclinic HfO₂(-111), with 2.3 terminal OH and 2.3 bridging OH per nm², in which the adatom changes"], "substrate": "The cell has Hf₃₆H₁₂O₇₈ and one adatom, in 11.87 × 12.09 Å at 114°, and is 26.8 Å high. The slab was cut from the bulk crystal, with 3 trilayers, of which the lowest is held. Water was split on it, at places that were sought with the learned potential PET-MAD and ranked in r²SCAN+rVV10. Its back has the same ending, which is held too. Its lattice constants are r²SCAN+rVV10's. A terminal OH can lean over to bridge two Hf at almost no change of energy, so an adsorbate can move it. On the like face of ZrO₂ every OH is bridging. The clean slab was relaxed in each semilocal method, also from one random shake, which found nothing lower by over 0.02 eV.", "method": {"r²SCAN+rVV10": "Plane-wave PAW in the DFT code, with a cutoff of 570 eV (the middle of a smooth one), 2 × 2 k-points centred on Γ, Gaussian smearing of 0.01 eV extrapolated to zero, and a dipole correction. Spin is collinear, with a free moment. Each site and saddle is converged to 0.03 eV/Å on DFT's own forces, and each saddle's DFT curvature along its path is negative or nearly zero, unless a doubt says otherwise. Forces had an SCF tolerance of 1e-6 eV an atom, which is looser than the default. Each energy had the default, and the program's search for lower electronic states.", "rev-vdW-DF2": "Converged in the same way in the same cell, with a cutoff of 510 eV. Its points began at r²SCAN+rVV10's, and it had no search of its own for other sites or paths.", "PBEsol": "Converged in the same way in the same cell, with a cutoff of 510 eV. Its points began at r²SCAN+rVV10's, and it had no search of its own for other sites or paths.", "HSE06+D3(BJ)": "Single points on r²SCAN+rVV10's structures, at 510 eV, with the search for lower electronic states. D3 has its published weights, under which its coefficients can jump along a path, so the barriers are HSE06's without it. Only each route's highest saddle was repeated.", "search": "The learned potential PET-MAD-S v1.6.0, corrected to this case's 375 r²SCAN+rVV10 points, proposed the structures. From 30 unlike places it found 38 sites and traced 72 paths between sites. Exchange with the surface's atoms isn't covered. Every energy here is DFT's, but which sites a saddle joins, and the stability of each point in other directions, rest on that corrected potential. Two uncorrected potentials also relaxed starts on and between the surface's caps. DFT tried 4 proposals of theirs, which gave no site under the lowest until then. Routes that stop at a minimum beneath the surface weren't sought.", "left_out": "The energies have no zero-point or thermal part, and no spin–orbit coupling. The cell is neutral, and the surface has no defects but those named."}, "known_errors": ["Against 87 measured barriers on flat faces, mostly of metals, r²SCAN+rVV10's median error is 26% (0.08 eV), more often too high than too low, which misses our mark of 20%. Between cases that share an adatom or a substrate and differ by over 0.1 eV, it has the right order in 169 of 186 pairs, with a mean error of 47% of the mean difference. The measurements have errors too, and those of different laboratories sometimes differ severalfold. Only 9 of them aren't on metals (Ge(001), Si(001), TiO2(110), graphene), and there the median error is 31% (0.09 eV), or 26% in PBEsol.", "Against 26 measured adsorption energies of metal atoms, nearly all on metals, r²SCAN+rVV10's median error is 26% (0.53 eV; always guessing the measured median gives 15%), and it binds too strongly in 21. That misses our mark of 10%.", "A harder search from other starts, begun on another potential, was made for 19 random cases of this sort (4 slower ones, on the less symmetric faces above all, had not ended, and may do worse). It changed 1 of 18 barriers by over 0.03 eV (+0.12 eV), and 3 more had a value in only one of the searches. Rearranged structures are only met by chance, and it met one over 0.1 eV below the usual search's lowest in 4 of those cases. In one its lowest site was 0.1 eV (3%) lower.", "Thicker or wider slabs of this sort weren't tried with an adatom."], "meanings": "An adsorption energy is from the clean slab and the free atom, and is negative where the atom binds. A barrier for hopping is the highest saddle on the lowest route that was found from the adatom's lowest site to a copy of it, less that site's energy. A structure counts as rearranged, and not as a site, if an atom of the slab has left its place, or if the adatom lies over 2 Å below where it would touch the slab from above (by covalent radii). The capping O isn't counted in that height, so a site may lie between the caps or under them. At a site no such O has come off the slab. Hydrogen isn't counted in that height, and at a site the hydrogens may have turned, and one may have left its atom, by up to 4.2 Å.", "doubts": ["Some of these results are doubtful; see the notes after them."], "energies_eV": {"adsorption energy": {"r²SCAN+rVV10": -2.841, "rev-vdW-DF2": -2.974, "PBEsol": -3.037, "HSE06+D3(BJ)": -2.824}, "adsorption energy in the rearranged structure": {"r²SCAN+rVV10": -3.64}}, "not_found": ["r²SCAN+rVV10 has no barrier for hopping in the easiest direction, as its search ended with no route whose site and highest saddle it had both matched to converged ones."], "agreement_between_methods": ["The adsorption energy spans 0.213 eV among these 4 methods, or 7% of their mean size.", "They agree on the sign of each energy that more than one of them gives."], "sites_and_saddles_in_r²SCAN+rVV10": {"lowest site": {"nearest_neighbours_A": "1 H at 1.83, 1 O at 2.13, 1 O at 2.15, 1 O at 2.17, 1 H at 2.61, 1 O at 2.83, 1 Hf at 2.96, 1 Hf at 3.03, 1 O at 3.20, 1 Hf at 3.32", "height_over_the_clean_slab's_outermost_atom_A": -0.37, "most_displaced_atom_of_the_slab_but_any_H_that_keeps_its_bond": "H, by 3.26 Å, with its neighbours 1 Mo at 1.83, 1 Hf at 2.16 Å", "adatom's_Bader_charge_e": 1.25, "adatom's_Hirshfeld_moment_muB": 3.39, "cell's_moment_muB": 4.0, "highest_filled_and_lowest_empty_level_at_the_sampled_k_points_from_the_vacuum_eV": {"r²SCAN+rVV10": [-4.49, -2.61], "HSE06+D3(BJ)": [-5.13, -2.13]}, "atoms_around_the_adatom_A": "Mo 0.00 0.00 0.00; H 1.81 0.26 0.14; O -1.89 -0.49 -0.86; O -0.56 2.08 -0.03; O 0.78 -1.62 -1.22; H 0.07 2.55 0.52; O 0.10 0.49 -2.78; Hf 2.19 0.09 -1.99; Hf -0.94 -1.51 -2.45; O 1.71 2.18 -1.61; Hf -0.34 2.50 -2.16; O -2.31 1.93 -2.13; Hf -3.53 0.29 -1.82; O 3.21 -1.74 -2.07"}, "rearranged structure": {"energy_over_the_lowest_site_eV": -0.799, "nearest_neighbours_A": "1 H at 1.68, 1 O at 1.74, 1 H at 1.78, 1 O at 2.02, 1 O at 2.16, 1 O at 2.77, 1 Hf at 2.84, 1 Hf at 3.08", "height_over_the_clean_slab's_outermost_atom_A": -0.45, "most_displaced_atom_of_the_slab_but_any_H_that_keeps_its_bond": "H, by 2.61 Å, with its neighbours 1 Mo at 1.68 Å", "adatom's_Bader_charge_e": 1.76, "adatom's_Hirshfeld_moment_muB": 0.0, "highest_filled_and_lowest_empty_level_at_the_sampled_k_points_from_the_vacuum_eV": {"r²SCAN+rVV10": [-4.8, -3.14]}, "atoms_around_the_adatom_A": "Mo 0.00 0.00 0.00; H 0.17 -0.37 1.63; O -0.41 1.69 -0.10; H 1.75 0.07 0.30; O 0.67 -1.52 -1.16; O -1.90 -0.67 -0.79; O 0.04 0.42 -2.74; Hf 2.11 0.01 -1.90; Hf -0.99 -1.58 -2.45; O 1.73 2.12 -1.59; Hf -0.34 2.41 -2.14; H -0.54 -3.24 0.05; O -2.31 1.78 -2.01; Hf -3.57 0.16 -1.72; O -0.08 -3.95 -0.40; O 3.11 -1.86 -1.90"}}, "clean_surface": {"band_edges_on_a_Γ_centred_2x2_mesh_from_the_vacuum_eV": {"r²SCAN+rVV10": [-7.01, -2.15], "HSE06+D3(BJ)": [-7.74, -1.76]}, "the_same_at_the_k_points_of_the_adatom's_runs,_which_can_miss_the_edges": {"r²SCAN+rVV10": [-7.01, -2.15], "HSE06+D3(BJ)": [-7.74, -1.76]}}, "free_atom": {"moment_muB": {"r²SCAN+rVV10": 6.0, "rev-vdW-DF2": 6.0, "PBEsol": 6.0, "HSE06+D3(BJ)": 6.0}}, "notes_on_the_results": {"doubts": ["The search in r²SCAN+rVV10 stopped at its limit of paths or time, with rival routes untraced, so a barrier may be too high.", "The search met a structure in which the atom has gone beneath the surface, or displaced or reacted with its atoms, and which is 0.80 eV lower in r²SCAN+rVV10. So any barriers are those of a metastable adatom, and the barrier to that structure, which wasn't calculated, may be lower.", "At the lowest site one O–H bond has gone from 0.99 to 3.90 Å, with that H 1.83 Å from the adatom. So the adsorption energy includes a partial or whole reaction with the surface, and a hop may break and remake such bonds.", "For the lowest site, the program warned in HSE06+D3(BJ) that D3's coefficients switch near this geometry, which affects the adsorption energy."]}, "run_times": ["r²SCAN+rVV10 relaxation of a clean slab (126 atoms): 863 s on 16 vCPUs (AMD EPYC).", "search for sites and paths on the learned potential PET-MAD-S v1.6.0 (127 atoms): 4,102 s on 16 vCPUs (AMD EPYC).", "r²SCAN+rVV10 single points that steer the search in the DFT code, 44 runs (127 atoms): 379 to 2,558 s each on 16 vCPUs (AMD EPYC, AMD EPYC 9755, AMD EPYC 9R45, Intel Xeon, Intel Xeon 6975P-C, Intel Xeon Platinum 8488C).", "search for sites and paths on the learned potential PET-MAD-S v1.6.0, corrected to the DFT points so far, 9 runs (127 atoms): 16,446 to 22,493 s each on 16 vCPUs (AMD EPYC, Intel Xeon).", "r²SCAN+rVV10 points that settle a minimum, and its search for lower states, in the DFT code, 4 runs (127 atoms): 1,183 to 2,918 s each on 16 vCPUs (AMD EPYC, Intel Xeon).", "r²SCAN+rVV10 points that settle a saddle, and its search for lower states, in the DFT code, 6 runs (127 atoms): 614 to 1,815 s each on 16 vCPUs (AMD EPYC, Intel Xeon, Intel Xeon 6975P-C).", "search for sites between the caps, on the learned potential PET-MAD-S v1.6.0 (127 atoms): 348 s on 16 vCPUs (AMD EPYC).", "search for sites between the caps, on the learned potential PET-OMat-S v1.0.0 (127 atoms): 269 s on 16 vCPUs (AMD EPYC).", "r²SCAN+rVV10 single points that steer the search in the DFT code, 32 runs (127 atoms): 17 to 48 s each on one H100.", "r²SCAN+rVV10 points that settle a minimum, and its search for lower states, in the DFT code, 12 runs (127 atoms): 65 to 196 s each on one H100.", "r²SCAN+rVV10 points that settle a saddle, and its search for lower states, in the DFT code, 18 runs (127 atoms): 50 to 120 s each on one H100.", "r²SCAN+rVV10 single point of a clean slab, with the search for lower states, in the DFT code (126 atoms): 484 s on 16 vCPUs (AMD EPYC).", "r²SCAN+rVV10 states of a free atom in the DFT code (1 atoms): 34 s on 8 vCPUs (AMD EPYC).", "r²SCAN+rVV10 single point of a clean slab, for its band edges, in the DFT code (126 atoms): 13 s on one H100.", "rev-vdW-DF2 relaxation of a clean slab, 2 runs (126 atoms): 15 to 28 s each on one H100.", "rev-vdW-DF2 points that settle a minimum, and its search for lower states, in the DFT code, 2 runs (127 atoms): 84 to 94 s each on one H100.", "PBEsol relaxation of a clean slab, 2 runs (126 atoms): 20 to 24 s each on one H100.", "PBEsol points that settle a minimum, and its search for lower states, in the DFT code, 2 runs (127 atoms): 83 to 128 s each on one H100.", "rev-vdW-DF2 single point of a clean slab, with the search for lower states, in the DFT code (126 atoms): 16 s on one H100.", "rev-vdW-DF2 states of a free atom in the DFT code (1 atoms): 24 s on 8 vCPUs (AMD EPYC).", "PBEsol single point of a clean slab, with the search for lower states, in the DFT code (126 atoms): 23 s on one H100.", "PBEsol states of a free atom in the DFT code (1 atoms): 13 s on 8 vCPUs (AMD EPYC).", "HSE06+D3(BJ) single point of a clean slab, with the search for lower states, in the DFT code (126 atoms): 91 s on one H100.", "HSE06+D3(BJ) states of a free atom in the DFT code (1 atoms): 25 s on 8 vCPUs (AMD EPYC).", "HSE06+D3(BJ) single point of a clean slab, for its band edges, in the DFT code (126 atoms): 14 s on one H100.", "HSE06+D3(BJ) single points, with the search for lower states, in the DFT code (127 atoms): 109 s on one H100."]}